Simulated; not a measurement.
{"formula": "CaLa2Au8", "space_group": "C2/m", "property": "band gap", "method": {"name": "HSE06, without phonons or spin–orbit coupling", "program": "dft", "known_error": "In our tests HSE06 closed several narrow gaps, of up to 0.3 eV, and an optical one of 0.75 eV. A zero can also be false where the real crystal has a lower symmetry."}, "structure": {"cell": {"a": 7.948, "b": 15.456, "c": 5.257, "beta": 129.49}, "sites": [["Ca", "2a", 0, 0, 0], ["La", "4h", 0, 0.3156, 0.5], ["Au", "4g", 0, 0.1989, 0], ["Au", "4i", 0.4944, 0, 0.745], ["Au", "8j", 0.225, 0.1292, 0.7392]], "relaxed_in": "r²SCAN", "starting_structure": "a calculated one from the Alexandria database"}, "values": {"band_gap_eV": 0.0, "band_gap_with_spin_orbit_eV": null}, "ground_state": {"method": "r²SCAN", "program": "dft", "energy_above_hull_meV_per_atom": 33, "band_gap_eV": 0.0, "band_gap_with_spin_orbit_eV": 0.0, "magnetic_order": "none"}, "notes_on_the_results": {"notes": ["HSE06 with spin–orbit coupling wasn't run, since so plain a metal would have no gap with it either."]}, "run_times": {"this_property": ["HSE06 single point with band energies (11 atoms, 60 k-points, bands at 14 k-points): 53 s on 16 vCPUs (Intel Xeon)."]}}